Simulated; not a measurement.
{"formula": "NiRhZn6", "space_group": "Fmmm", "property": "electric field gradients and quadrupole couplings", "method": {"name": "r²SCAN", "program": "our DFT code", "known_error": "In our tests on 74 crystals, 83 quadrupole couplings of various elements lay typically 10% from the measured ones, and within 25% four times in five, though small ones can be far off."}, "notes": ["The gradients are for atoms at rest. Vzz is the tensor's principal value of largest size. A coupling is the size of eQVzz/h, for the isotope's tabulated quadrupole moment Q (Stone, IAEA, INDC(NDS)-0833, 2021). A site's number counts its element's sites in the structure's order.", "The gradient at Ni is less sure than the known error says. In our repeats of gradients over 0.3 × 10²¹ V/m² that passed our other checks, our DFT code's and VASP's sizes differed by over a quarter at 17 of 48 sites of Ni and 12 of 44 of Ir, against 4% of all others."], "caution": "Some of these results are doubtful; see the notes after them.", "structure": {"cell": {"a": 5.482, "b": 7.227, "c": 10.677}, "sites": [["Ni", "4a", 0, 0, 0], ["Rh", "4b", 0, 0, 0.5], ["Zn", "8i", 0, 0, 0.248], ["Zn", "16j", 0.25, 0.25, 0.1187]], "relaxed_in": "r²SCAN", "starting_structure": "a calculated one from the Alexandria database"}, "values": {"sites": {"Ni": {"Vzz_1e21_V_per_m2": -3.18, "asymmetry": 0.18, "isotope": "61Ni", "quadrupole_coupling_size_MHz": 12.4, "highest_NQR_line_MHz": 6.25}, "Rh": {"Vzz_1e21_V_per_m2": -3.8, "asymmetry": 0.59}, "Zn1": {"Vzz_1e21_V_per_m2": -4.58, "asymmetry": 0.21, "Vzz_axis": "along c (along its bonds to Ni and Rh)", "isotope": "67Zn", "quadrupole_coupling_size_MHz": 13.5, "highest_NQR_line_MHz": 4.02}, "Zn2": {"Vzz_1e21_V_per_m2": -2.29, "asymmetry": 0.48, "Vzz_axis": "at 90° to its shortest bond (to Zn)", "isotope": "67Zn", "quadrupole_coupling_size_MHz": 6.76, "highest_NQR_line_MHz": 1.95}}}, "ground_state": {"method": "r²SCAN", "program": "our DFT code", "energy_above_hull_meV_per_atom": 97, "magnetic_order": "none"}, "notes_on_the_results": {"notes": ["At Ni and Rh, a coarser mesh of k-points may change the gradient by up to a quarter, or by 0.04 × 10²¹ V/m² where it is small."]}, "run_times": {"this_property": ["Our DFT code, r²SCAN single point with electric field gradients, 2 runs (8 atoms): 12 s (1,728 k-points) and 31 s (3,888 k-points) on 16 vCPUs (AMD EPYC)."]}}